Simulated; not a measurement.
{"formula": "TiZn3", "space_group": "Pmmn", "property": "magnetic ground state among collinear orders", "method": {"name": "r²SCAN", "program": "dft", "known_error": "On metals with no moment on V to Ni or in an f shell in our tests, it told rightly whether a magnet has a net moment or is an antiferromagnet in 4 of 7, gave moments to 7 of 18 that have no magnetic order, and made weak magnets' moments several times too large. Its competing phases and elements may have used any of our builds. Put on one zero, their energies agreed within 0.13 meV per atom in nine of ten, but about one magnetic run in fifty ended in another state."}, "notes": ["The moments are spins alone, and a site's is that within a sphere whose radius is about 0.4 of its atom's shortest bond."], "caution": "Some of these results are doubtful; see the notes after them.", "values": {"magnetic_order": "antiferromagnetic", "kind_of_order_is_decided_in_this_method": true, "net_moment_μB_per_formula_unit": 0.0, "site_moments_μB": {"Ti": [0.43, -0.43]}, "list_of_orders": [{"order": "the ground state's order (spins opposed in half of the Ti–Ti pairs at 3.54 Å)", "energy_meV_per_magnetic_atom": -2.3}, {"order": "parallel spins (0.2 μB on Ti)", "energy_meV_per_magnetic_atom": 0}]}, "structure": {"origin_choice": 2, "cell": {"a": 4.065, "b": 5.345, "c": 5.435}, "sites": [["Ti", "2a", 0.25, 0.25, 0.1019], ["Zn", "2b", 0.25, 0.75, 0.2249], ["Zn", "4e", 0.25, 0.5056, 0.6485]], "relaxed_in": "r²SCAN", "starting_structure": "a calculated one from the Open Quantum Materials Database"}, "ground_state": {"method": "r²SCAN", "program": "dft", "energy_above_hull_meV_per_atom": 62}, "notes_on_the_results": {"notes": ["By their coarse meshes of k-points, the list's energies can be several meV off.", "Another structure of this formula, a measured one (COD 1527931) in space group Pm-3m, lies 61 meV per atom below the crystal.", "Spins are opposed in half of the Ti–Ti pairs at 3.54 Å and in all at 4.07 Å. The spins form alternating (102) layers, 2.3 Å apart. DFT often gives a metal weak moments that the real one lacks, so this one's may not be real.", "This is the lowest state found from 12 collinear starts. The list's distances and energies, per Ti, are from rougher runs with fewer k-points, on the structure relaxed from parallel spins. With the full k-points, and relaxed only where that promised a gain, this state lies 4.1 meV per Ti below the state without moments. Relaxing this order promised next to no gain, so its structure is the one to which the parallel start relaxed."]}}